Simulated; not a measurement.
{"formula": "La3CoSn2", "space_group": "Pnma", "property": "orbital make-up of the electronic states", "method": {"name": "r²SCAN, with Löwdin's projections of the states", "program": "our DFT code", "known_error": "In our tests on 61 crystals, our DFT code and VASP agreed within 0.05 eV on a centre and 1 point on a share nine times in ten, but another choice of orbitals often changes a share by 10 to 60% of itself, and typically moves a centre by 0.1 eV, or by 0.3 for an early metal's d and 0.7 for a metal's p."}, "notes": ["Our DFT code projects the states on free atoms' orbitals, made orthogonal by Löwdin's method, and our own script averages over energy, so counts and shares are approximate.", "A shell's centre is the mean energy of the middle 80% of its filled states, over all its element's atoms, and its marks are the means around their 10% and 90% points. Its count includes its share of the bonds, so a formally empty shell has one too.", "Energies are from the Fermi level, and states are counted down to −12 eV, or −17 for La 5d, Sn 5s and Sn 5p. A shell may have gaps between its marks, so its centre is a mean and needn't be a level. Weight in a distant band can pull a mark far out, and the centre too.", "Densities of states are of both spins, and are converged to about 5%, except beside narrow peaks and in dips. Those at the Fermi level are averaged over about 0.1 eV, so beside a steep edge they take in its tail.", "The rest of the states lies in shells that aren't named, such as most elements' outer s, or in no orbital, as between the atoms. Most metals' empty p shells aren't projected on, so their neighbours' counts and shares take in part of that weight.", "The d shell of La is wide enough to take in part of the neighbours' states, so its weight in the filled states and at the Fermi level can be too high.", "The f shell of La is empty in the free atom, so its count is mixed in from other states, and its weight in the filled states and at the Fermi level depends much on the projection.", "These states are calculated without spin–orbit coupling, which would split Sn 5p.", "The remaining notes are on the crystal's structure and ground state.", "r²SCAN puts the magnetic metals Cr, Fe and Co too low in energy beside many of their compounds, so one that has been made can seem unstable, most of all where that element is among its competing phases.", "r²SCAN can give a metal moments that are too large, or that the real one lacks, and can choose the wrong order."], "values": {"filled_shells": {"La 5d": {"electrons_per_atom": 2.1, "centre_eV": -1.72, "lower_mark_eV": -5.4, "upper_mark_eV": -0.5}, "La 4f": {"electrons_per_atom": 0.1, "centre_eV": -1.26, "lower_mark_eV": -3.5, "upper_mark_eV": -0.3}, "Co 3d": {"electrons_per_atom": 7.8, "centre_eV": -2.01, "lower_mark_eV": -3.1, "upper_mark_eV": -0.8}, "Sn 5s": {"electrons_per_atom": 1.4, "centre_eV": -7.19, "lower_mark_eV": -7.6, "upper_mark_eV": -5.8}, "Sn 5p": {"electrons_per_atom": 3.0, "centre_eV": -1.78, "lower_mark_eV": -3.3, "upper_mark_eV": -0.7}}, "states_at_the_fermi_level_per_eV_per_atom": 0.51, "mean_states_per_eV_per_atom_in_ranges_from_the_fermi_level": {"−1.5 to 0 eV": 1.01, "−0.3 to 0 eV": 0.38, "0 to 0.3 eV": 0.72, "0 to 1.5 eV": 0.96}, "shares_at_the_fermi_level_percent": {"La 5d": 55, "Co 3d": 18, "Sn 5p": 13, "La 4f": 5, "the rest": 8}, "states_at_the_fermi_level_per_eV_per_atom_of_its_element": {"La 5d": 0.57, "La 4f": 0.055, "Co 3d": 0.56, "Sn 5s": 0.007, "Sn 5p": 0.2}}, "structure": {"cell": {"a": 12.829, "b": 4.598, "c": 12.229}, "sites": [["La", "4c", 0.0542, 0.25, 0.1322], ["La", "4c", 0.2298, 0.25, 0.7965], ["La", "4c", 0.3775, 0.25, 0.0567], ["Co", "4c", 0.1304, 0.25, 0.3733], ["Sn", "4c", 0.3066, 0.25, 0.4952], ["Sn", "4c", 0.4841, 0.25, 0.8165]], "relaxed_in": "r²SCAN", "starting_structure": "a guess, made by putting other elements into a known structure and scaling its cell"}, "ground_state": {"method": "r²SCAN", "program": "our DFT code", "energy_above_hull_meV_per_atom": 81, "magnetic_order": "ferrimagnetic"}, "notes_on_the_results": {"notes": ["Within 1.5 eV of the Fermi level the density of states, per eV and atom and averaged over about 0.1 eV, is highest (1.55) at −0.90 eV. Within 1.5 eV of the Fermi level it is lowest (0.36) at −0.20 eV."]}, "run_times": {"this_property": ["Our DFT code, r²SCAN single point with density of states (24 atoms, 72 k-points, 420-point k-mesh for the density of states, spin-polarised): 23 min on 16 vCPUs (Intel Xeon)."]}}